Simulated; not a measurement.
{"material": "amorphous SiO₂/largely crystalline HfO₂ with an oxide layer of 50% Pb and 50% Sr", "family": "dipole layers between amorphous silica and largely crystalline hafnia", "design": {"dopant": "Sr", "codopant": "Pb", "share": 50}, "added_cations_1e14_per_cm2": {"Pb": 3.63, "Sr": 3.63}, "method": "Learned potentials made this structure. NEP89 quenched the two films, and PET-MAD relaxed them, and then, with every mass set to 25 u, melted the middle of the stack at 5000 K, held it at 3200 K for 4.5 ps, cooled it to 1400 K in 9 ps and then to 100 K, and relaxed it. r²SCAN at 500 eV (PAW, Γ point, dipole correction) then relaxed it for up to 12 steps, towards 0.12 eV/Å. Atoms tagged 0 stayed where the potentials put them, and those tagged 2 moved as one body. The undoped stacks' and crystalline oxides' values were calculated beforehand in the DFT code, with the same PAW files. A threshold shift is the vacuum step of a blank, which is the same stack with a layer of HfO₂, less this stack's.", "check_against_measurements": "This method missed its check: for six elements, differences between mean shifts were 0.32 V off, where 0.25 was allowed and predicting no change gives 0.44. That supports a large change's direction, and not its size. The other quantities are unchecked. No measured shift was compared for Pb. Measured with Sr alone, in other stacks: the most negative of five caps of unknown dose (Kirsch et al., Applied Physics Letters, 2008), whose shifts were 0.25 to 0.6 V in size (Sivasubramani et al., VLSI Symposium 2007).", "limits": "There is no silicon channel, gate metal or fixed charge, and the layer was put at the interface by hand. The potentials have no explicit long-range electrostatics. PET-MAD's energies favour large dipoles more than r²SCAN's do, so it probably exaggerates differences between layers. The slab's free faces can set its gap. The melt's height is fixed by an assumed volume for each oxide, which the added thickness mostly repeats.", "note": "This is one small glass. Its step scatters from glass to glass by 0.6 to 1.2 V, depending on the layer, so only the mean of many is a prediction. A state's shares are as the DFT code divides it among the atoms, and another division would give other shares.", "zero_of_the_shifts": "The blank only adds HfO₂ to HfO₂, which should shift nothing, yet its vacuum step lies 0.26 ± 0.05 V from that of the stack with no layer, for an unknown cause. So the zero of these shifts is unsure by about that much, and those from the blank were mostly more negative than the measured ones.", "threshold_shift_of_all_cells_V": {"mean": -1.064, "standard_error": 0.081, "cells": 126, "mean_from_the_stack_with_no_layer": -0.791}, "r2SCAN": {"vacuum_step_hafnia_less_silica_eV": -0.721, "slab_gap_eV": 3.541, "highest_filled_state_shares": {"O": 0.75, "Si": 0.0, "Hf": 0.04, "Sr": 0.0, "Pb": 0.21}, "lowest_empty_state_shares": {"O": 0.41, "Si": 0.02, "Hf": 0.03, "Sr": 0.01, "Pb": 0.53}, "threshold_shift_V": -1.103, "largest_force_left_eV_per_angstrom": 0.119, "dopants": {"Pb": {"effective_coordination_number": 3.08, "oxygen_bond_angstrom": 2.337, "share_of_its_oxygens_on_Si": 0.27, "share_of_its_oxygens_on_Hf": 0.73}, "Sr": {"effective_coordination_number": 5.31, "oxygen_bond_angstrom": 2.538, "share_of_its_oxygens_on_Si": 0.33, "share_of_its_oxygens_on_Hf": 0.76}}, "Si_O_Si_bridges": 43, "oxygens_on_one_Si": 10, "O_O_bonds": 0}, "structure_from_the_learned_potentials": {"cell_angstrom": [10.5, 10.5, 29.0], "elements": "O Si O O O O O O Si Si O O O Si O O O Si O O Si O O O Si Si O Si Si Si Si O O O O O O Si Si O Si O Si O O O O O Si Si O O O Si O O O Si O O Si O Si O O Si Si O O O O O Hf O O O Hf O O O O O O O O O Hf O Hf O O O O O O O Hf O O O O O Hf O Hf O O O Hf O Hf Hf Hf O O O Hf O Hf Hf O O O Hf Hf O Hf O Hf O O Hf O O O Hf O Hf Hf Hf O Hf O O O O Sr O O Sr Pb Pb Sr Sr O Pb O O O Pb", "tags": "1100001100011111010100011011000110001000100101011100010010010101011010002121112222112222121221221112211112122222121211112112212221221111121221111111111111111111", "positions_angstrom": [[1.298, 4.826, 11.015], [0.756, 1.202, 9.284], [7.84, 9.416, 5.669], [8.157, 5.403, 7.459], [1.144, 0.239, 5.916], [3.814, 4.537, 5.657], [6.141, 8.799, 10.219], [6.527, 0.934, 9.808], [5.002, 1.686, 6.192], [2.759, 5.348, 6.619], [5.724, 2.92, 5.446], [3.687, 1.464, 11.649], [4.144, 10.332, 9.586], [3.191, 0.112, 10.878], [7.619, 6.951, 11.172], [2.759, 6.706, 12.254], [7.448, 3.324, 8.967], [10.467, 3.928, 10.827], [1.737, 1.59, 8.038], [3.273, 9.323, 11.884], [8.158, 5.497, 5.831], [0.932, 2.723, 5.718], [3.029, 6.828, 6.038], [9.359, 4.751, 9.907], [8.997, 7.936, 11.533], [9.995, 9.21, 8.722], [9.701, 8.51, 10.148], [2.275, 5.152, 12.276], [6.322, 9.556, 6.235], [4.019, 7.942, 6.653], [8.679, 4.283, 8.509], [5.459, 6.045, 9.975], [9.942, 6.832, 12.223], [1.177, 5.092, 6.518], [6.14, 9.698, 7.853], [0.122, 8.522, 5.673], [1.466, 4.964, 13.702], [4.744, 5.787, 8.515], [5.435, 4.437, 5.9], [9.903, 0.354, 8.771], [6.078, 7.335, 10.85], [5.652, 0.36, 5.575], [0.051, 3.935, 6.296], [5.826, 2.93, 12.599], [9.838, 3.474, 7.691], [5.037, 3.13, 10.078], [8.956, 8.503, 7.709], [1.661, 0.325, 10.345], [1.808, 1.209, 16.694], [6.12, 2.371, 9.128], [4.578, 7.365, 8.09], [5.369, 8.294, 5.822], [9.338, 4.465, 5.342], [3.704, 7.957, 12.68], [8.583, 6.984, 5.431], [2.973, 9.179, 6.563], [0.322, 2.528, 10.08], [1.333, 9.26, 6.52], [5.412, 1.902, 7.737], [3.5, 4.083, 12.13], [9.041, 8.372, 6.087], [5.212, 7.463, 12.224], [1.845, 1.586, 6.418], [8.503, 9.154, 12.433], [5.596, 4.886, 7.462], [4.552, 2.886, 11.67], [5.734, 10.077, 9.352], [3.397, 1.702, 6.009], [0.337, 1.376, 17.443], [3.217, 5.222, 8.202], [0.969, 8.95, 8.076], [6.674, 5.241, 5.202], [6.611, 7.721, 23.372], [8.328, 5.538, 14.295], [0.067, 5.983, 23.746], [0.075, 5.7, 16.188], [7.801, 7.628, 19.505], [8.804, 2.146, 20.181], [2.509, 9.479, 23.793], [5.314, 9.47, 23.742], [2.827, 4.224, 21.969], [0.108, 4.235, 21.782], [3.679, 9.44, 20.165], [1.367, 2.11, 19.881], [2.509, 5.973, 23.787], [8.083, 0.725, 21.981], [6.609, 0.722, 23.369], [7.755, 9.475, 23.798], [2.506, 4.087, 19.692], [0.114, 0.726, 21.785], [6.708, 9.363, 19.044], [0.059, 2.486, 23.736], [2.833, 0.724, 21.978], [2.984, 7.765, 17.771], [5.364, 7.716, 21.784], [8.086, 7.729, 21.988], [9.941, 5.592, 18.07], [4.818, 0.135, 16.068], [8.846, 5.954, 20.069], [5.357, 4.221, 21.776], [2.503, 2.478, 23.788], [9.004, 9.634, 20.195], [7.291, 0.585, 19.914], [6.214, 6.425, 19.235], [2.951, 0.777, 19.708], [0.116, 7.74, 21.793], [3.815, 4.433, 18.223], [8.08, 4.23, 21.976], [3.947, 5.973, 22.259], [7.75, 2.475, 23.787], [9.198, 5.979, 22.272], [1.36, 4.227, 23.365], [10.157, 6.211, 14.154], [5.362, 0.717, 21.781], [3.171, 6.115, 20.048], [5.312, 5.966, 23.738], [6.511, 10.241, 17.107], [1.945, 10.209, 16.061], [2.08, 7.949, 19.652], [8.856, 2.171, 16.757], [5.308, 2.474, 23.734], [6.029, 1.456, 18.717], [8.46, 7.208, 17.69], [1.365, 7.729, 23.376], [1.36, 0.728, 23.37], [5.361, 8.317, 17.026], [3.949, 9.474, 22.264], [7.755, 5.972, 23.796], [9.193, 2.479, 22.262], [5.049, 5.626, 16.366], [0.065, 9.487, 23.756], [3.944, 2.475, 22.258], [7.777, 9.504, 15.777], [10.235, 8.02, 14.758], [3.85, 2.54, 20.209], [3.656, 9.046, 16.104], [3.702, 8.222, 14.287], [6.605, 4.223, 23.364], [10.326, 0.826, 19.478], [9.202, 9.479, 22.276], [2.834, 7.726, 21.98], [4.599, 6.44, 18.081], [1.302, 9.927, 19.431], [1.059, 4.462, 18.438], [3.026, 1.265, 17.792], [7.042, 1.656, 16.227], [4.88, 2.624, 16.721], [8.67, 3.942, 17.677], [8.536, 0.655, 18.167], [2.257, 4.832, 16.163], [10.012, 8.913, 16.664], [6.909, 6.933, 15.525], [7.074, 4.114, 19.69], [7.577, 4.537, 12.247], [0.512, 7.19, 18.848], [7.779, 0.246, 13.797], [2.102, 2.443, 15.683], [9.789, 3.571, 12.241], [9.544, 1.821, 14.904], [0.75, 2.232, 13.598]]}, "structure_after_r2SCAN": {"cell_angstrom": [10.5, 10.5, 29.0], "elements": "O Si O O O O O O Si Si O O O Si O O O Si O O Si O O O Si Si O Si Si Si Si O O O O O O Si Si O Si O Si O O O O O Si Si O O O Si O O O Si O O Si O Si O O Si Si O O O O O Hf O O O Hf O O O O O O O O O Hf O Hf O O O O O O O Hf O O O O O Hf O Hf O O O Hf O Hf Hf Hf O O O Hf O Hf Hf O O O Hf Hf O Hf O Hf O O Hf O O O Hf O Hf Hf Hf O Hf O O O O Sr O O Sr Pb Pb Sr Sr O Pb O O O Pb", "tags": "1100001100011111010100011011000110001000100101011100010010010101011010002121112222112222121221221112211112122222121211112112212221221111121221111111111111111111", "positions_angstrom": [[1.404, 4.745, 10.762], [0.748, 1.197, 9.275], [7.84, 9.416, 5.669], [8.157, 5.403, 7.459], [1.144, 0.239, 5.916], [3.814, 4.537, 5.657], [6.166, 8.771, 10.197], [6.582, 0.904, 9.789], [5.002, 1.686, 6.192], [2.759, 5.348, 6.619], [5.724, 2.92, 5.446], [3.676, 1.43, 11.611], [4.173, 10.348, 9.537], [3.201, 0.092, 10.817], [7.654, 6.831, 11.015], [2.848, 6.675, 11.818], [7.448, 3.324, 8.967], [10.509, 3.949, 10.773], [1.737, 1.59, 8.038], [3.32, 9.288, 11.781], [8.158, 5.497, 5.831], [0.932, 2.723, 5.718], [3.029, 6.828, 6.038], [9.36, 4.746, 9.89], [9.028, 7.787, 11.445], [9.995, 9.21, 8.722], [9.711, 8.521, 10.132], [2.349, 5.144, 12.024], [6.322, 9.556, 6.235], [4.019, 7.942, 6.653], [8.679, 4.283, 8.509], [5.463, 6.006, 9.955], [10.014, 6.643, 11.96], [1.177, 5.092, 6.518], [6.14, 9.698, 7.853], [0.122, 8.522, 5.673], [1.571, 5.022, 13.434], [4.744, 5.787, 8.515], [5.435, 4.437, 5.9], [9.903, 0.354, 8.771], [6.13, 7.288, 10.79], [5.652, 0.36, 5.575], [0.051, 3.935, 6.296], [5.772, 2.814, 12.681], [9.838, 3.474, 7.691], [5.118, 3.084, 10.11], [8.956, 8.503, 7.709], [1.667, 0.308, 10.309], [1.925, 1.132, 16.26], [6.15, 2.335, 9.115], [4.578, 7.365, 8.09], [5.369, 8.294, 5.822], [9.338, 4.465, 5.342], [3.714, 7.867, 12.473], [8.583, 6.984, 5.431], [2.973, 9.179, 6.563], [0.247, 2.485, 10.089], [1.333, 9.26, 6.52], [5.412, 1.902, 7.737], [3.573, 4.076, 12.005], [9.041, 8.372, 6.087], [5.278, 7.425, 12.169], [1.845, 1.586, 6.418], [8.455, 8.88, 12.438], [5.596, 4.886, 7.462], [4.563, 2.824, 11.666], [5.758, 10.059, 9.351], [3.397, 1.702, 6.009], [0.482, 1.313, 17.03], [3.217, 5.222, 8.202], [0.969, 8.95, 8.076], [6.674, 5.241, 5.202], [6.79, 7.551, 22.9], [8.211, 5.449, 14.011], [0.246, 5.813, 23.273], [0.097, 5.318, 15.795], [7.959, 7.455, 19.06], [8.981, 1.983, 19.731], [2.688, 9.309, 23.32], [5.493, 9.3, 23.27], [3.007, 4.053, 21.496], [0.288, 4.064, 21.31], [3.86, 9.271, 19.692], [1.574, 1.942, 19.437], [2.689, 5.803, 23.314], [8.263, 0.554, 21.509], [6.789, 0.552, 22.896], [7.935, 9.305, 23.326], [2.724, 3.926, 19.214], [0.294, 0.556, 21.313], [6.9, 9.175, 18.609], [0.239, 2.316, 23.264], [3.013, 0.554, 21.505], [3.075, 7.614, 17.339], [5.544, 7.546, 21.312], [8.266, 7.559, 21.516], [10.054, 5.388, 17.702], [4.918, -0.019, 15.577], [8.99, 5.757, 19.628], [5.536, 4.051, 21.304], [2.683, 2.308, 23.315], [9.181, 9.472, 19.732], [7.475, 0.403, 19.457], [6.38, 6.252, 18.742], [3.16, 0.618, 19.231], [0.296, 7.57, 21.32], [4.003, 4.278, 17.723], [8.26, 4.06, 21.503], [4.127, 5.803, 21.787], [7.93, 2.305, 23.315], [9.378, 5.809, 21.8], [1.539, 4.057, 22.893], [10.139, 5.946, 13.894], [5.542, 0.547, 21.309], [3.371, 5.953, 19.58], [5.492, 5.796, 23.265], [6.553, 10.1, 16.721], [2.02, 10.149, 15.591], [2.204, 7.786, 19.23], [8.961, 2.03, 16.374], [5.488, 2.304, 23.262], [6.132, 1.163, 18.237], [8.666, 7.067, 17.284], [1.545, 7.559, 22.903], [1.54, 0.558, 22.898], [5.431, 8.231, 16.67], [4.129, 9.304, 21.792], [7.935, 5.802, 23.324], [9.373, 2.309, 21.79], [5.16, 5.58, 15.854], [0.245, 9.317, 23.284], [4.123, 2.304, 21.786], [7.873, 9.407, 15.408], [10.372, 7.732, 14.488], [4.061, 2.374, 19.737], [3.677, 8.955, 15.781], [3.605, 7.973, 14.074], [6.785, 4.053, 22.892], [10.521, 0.68, 19.034], [9.382, 9.309, 21.804], [3.014, 7.556, 21.508], [4.762, 6.33, 17.611], [1.49, 9.771, 18.953], [1.227, 4.316, 18.039], [3.18, 1.147, 17.31], [7.16, 1.534, 15.79], [5.009, 2.515, 16.053], [8.754, 3.76, 17.324], [8.685, 0.518, 17.733], [2.386, 4.807, 15.774], [10.052, 8.772, 16.301], [6.754, 7.003, 14.762], [7.16, 3.948, 19.236], [7.544, 4.348, 12.048], [0.672, 6.997, 18.409], [7.826, 0.232, 13.537], [2.197, 2.366, 15.233], [9.901, 3.691, 12.238], [9.651, 1.615, 14.526], [0.868, 2.018, 13.274]]}, "run_times": ["melt and quench of 2 cells with the learned potential PET-MAD, 64 runs (160 atoms): 3,573 to 6,079 s each on 4 vCPUs (AMD EPYC, Intel Xeon).", "r²SCAN relaxation, 128 runs (160 atoms): 104 to 586 s each on 16 vCPUs (AMD EPYC, Intel Xeon).", "HSE06 single point, 4 runs (160 atoms): 405 to 635 s each on 16 vCPUs (AMD EPYC)."]}